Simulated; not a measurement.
{"formula": "LaCu4P3", "space_group": "P4/nmm", "property": "Seebeck coefficient against doping and temperature", "of": {"carriers": "electrons"}, "method": {"name": "Boltzmann equation at a constant relaxation time, on r²SCAN's bands with spin–orbit coupling", "program": "The DFT code and BoltzTraP2 26.3.1", "known_error": "In our tests on six undoped semimetals at 300 K, it had the wrong sign in four, and missed the measured coefficients by 9 to 177 μV/K. In later tests with the DFT code on ScAs and WSi₂, whose bands overlap by over 1 eV, it had the right signs, and missed their small coefficients by up to 7 μV/K. Our only test on a doped crystal whose bands overlap by over 0.1 eV in r²SCAN was Cu₃SbSe₄, which is really a semiconductor, and there it missed measured coefficients by up to 340 μV/K."}, "notes": ["Each mass is that of one parabolic band with as many electrons and the same conductivity or Seebeck coefficient. Those are of the electrons alone, and count the undoped crystal's own among them.", "The values without an axis are for grains of all orientations side by side.", "While one sign of carrier conducts, the coefficient depends on how the relaxation time changes with energy, and not on its length. The second set of values has scattering in proportion to the density of states, which in doped crystals missed measurements by more, nearly always falling short, and sometimes had the wrong sign. Among undoped semimetals it had the measured sign in CoSi, NbP, NbAs, TaAs and ScAs, but on r²SCAN's bands not in Fe₂VAl.", "Doping only moves the Fermi level in the static crystal's bands, which is crude at 10²¹ per cm³. Phonon drag and polarons are left out, and whether the crystal can be so doped or so heated isn't calculated."], "caution": "Some of these results are doubtful; see the notes after them.", "structure": {"origin_choice": 2, "cell": {"a": 5.799, "c": 7.311}, "sites": [["La", "2c", 0.25, 0.25, 0.025], ["Cu", "8j", 0.0228, 0.0228, 0.6725], ["P", "2c", 0.25, 0.25, 0.4703], ["P", "4f", 0.75, 0.25, 0.1562]], "relaxed_in": "r²SCAN", "starting_structure": "a measured one from the Crystallography Open Database"}, "values": {"seebeck_coefficient_microvolt_per_K": null}, "ground_state": {"method": "r²SCAN", "program": "dft", "energy_above_hull_meV_per_atom": 11, "magnetic_order": "none"}, "notes_on_the_results": {"notes": ["The interpolation misses further points by about 15 meV, which is more than our check allows. So the figures are only a guide, and aren't counted as this crystal's values.", "The undoped crystal's own electrons and holes change the coefficient by 10 μV/K or more up to 10²¹ per cm³ at 300 K, up to 10²¹ at 600 K and up to 10²¹ at 900 K, and the second set's often at heavier doping and lower temperature too. Those values, of which some even have their sign reversed, hang on the overlap, and on giving electrons and holes the same relaxation time. r²SCAN can close a real gap.", "The bands have an overlap of 0.94 eV, against an overlap of 0.91 eV without spin–orbit coupling. A narrow gap or an overlap can change much with the method, and these results with it. r²SCAN puts empty f bands too low and filled ones too high, so these results would be unreliable if the narrow f bands of La lay near a band edge, which this calculation doesn't tell.", "Within 0.3 eV of their bottom, the conduction bands have minima at a point near k = (0.11, 0.11, 0) (4 valleys). Here k is in the reciprocal axes of the conventional cell. Valleys with a barrier of under 15 meV between them count as one.", "BoltzTraP2 interpolated the bands from 641 k-points that symmetry leaves distinct, and misses further points in and around the overlap by about 15 meV.", "If the real crystal has a gap, even HSE06 may leave it too narrow or closed, since the structure was relaxed without one, which can move the bonds that set it.", "The undoped values hang on the overlap, and the coefficient above all on the assumption that electrons and holes have the same relaxation time. At 300, 600 and 900 K the two sets disagree even in its sign, so the bands alone don't settle it.", "The highest power factor is sought among the dopings of 10¹⁷ to 10²¹ per cm³ that give the coefficient the carriers' own sign, and leave the Fermi level within 0.5 eV of the overlap. At 600 and 900 K there is no such doping. At 300 K its coefficient is under 100 μV/K in size, so the carriers' own conduction of heat would leave a poor thermoelectric."]}, "run_times": {"this_property": ["r²SCAN+SOC single point with band energies, 6 runs (16 atoms, 200 k-points): from 32 s (bands at 24 k-points) to 74 s (bands at 124 k-points) on 16 vCPUs (AMD EPYC), summing to 6.3 min.", "BoltzTraP2, band interpolation and Boltzmann transport (16 atoms, 14 bands, 641 irreducible k-points): 13 s on 4 vCPUs (AMD EPYC).", "BoltzTraP2, band interpolation and search for valleys (16 atoms, 14 bands, 641 irreducible k-points): 10 s on 4 vCPUs (AMD EPYC).", "Together these used 1.7 vCPU-hours."]}}